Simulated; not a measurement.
{"material": "amorphous Ge₃₆As₂₀Se₂₅Te₁₉", "family": "selector and phase-change alloys", "design": {"base": "Ge", "second": "As", "second_percent": 20, "third": "Se", "third_percent": 25, "fourth": "Te", "fourth_percent": 19}, "nominal_atomic_percent": {"As": 20.0, "Ge": 36.0, "Se": 25.0, "Te": 19.0}, "method": "One cell of this glass, which learned potentials quenched from the melt and DFT then relaxed. One cell's values scatter about the glass's. The melts were cooled under a load, which was chosen to bring six trial glasses near their measured densities. So fast a quench leaves more disorder than a real glass has, and the composition may really crystallise or unmix. VASP then calculated the cells in r²SCAN+rVV10 at one k-point, without spin. A cell counts as relaxed if no force is over 0.15 eV/Å. A learned potential proposes how the ions follow a strain or a field, and directions in which it slides are pinned. That can leave one cell's modulus a fifth too high. The moduli are Voigt's averages, an upper bound. Neighbours are counted within 0.4 Å of the sum of their covalent radii but not across four-membered rings, and their means are over the atoms. The mean bond length averages each kind of bond's median. The formation energy is from the elements' crystals and molecules, whose runs had their own cutoff and k-meshes, with no correction. The electrons' responses are plain r²SCAN's. The spectrum is of independent electrons on a finer mesh, with the empty bands raised by HSE06's shift. Tauc's line is fitted where α is 100,000 to 400,000 per cm. The index is at 1550 nm, from that spectrum alone. The index leaves out the defects' absorption, below the Tauc gap or under 0.25 eV in r²SCAN. A nearly gapless cell's index can be a fifth from the others'.", "check_against_measurements": {"summary": "Against measurements on chalcogenide films and glasses, this method's mean error, and its root-mean-square error in a change, were: density 3% low and 4% (32 cases, and 1 with no value); Young's modulus 14% low and 20% (32 cases); index 7% high and 11% (18 cases); dielectric constant κ 4% high and 24% (8 cases, and 2 with no value); Tauc gap 22% low and 29% (27 cases). Over amorphous materials of all sorts, they were 1% high and 2% for 50 bond lengths, and 1% high and 13% for 53 coordination numbers. Between like materials the Tauc gap did no better than predicting no change. There were too few cases to judge dielectric constant κ. No formation energy or thermal conductivity was compared.", "properties": {"density": {"bar": "met", "least_change_taken_as_resolved": "10%"}, "Young's modulus": {"bar": "missed, with an error in a change of 20%, against a bar of 13% and 44% for predicting no change", "least_change_taken_as_resolved": "22%"}, "refractive index": {"bar": "missed, with an error in a change of 11%, against a bar of 3.5% and 22% for predicting no change", "least_change_taken_as_resolved": "13%"}, "mean bond length": {"bar": "missed, with an error in a change of 2.7% among films, against a bar of 2% and 22% for predicting no change", "least_change_taken_as_resolved": "4%"}, "mean coordination number": {"bar": "missed, with an error in a change of 13% (15% among films), against a bar of 10% and 69% for predicting no change", "least_change_taken_as_resolved": "17%"}}, "failed": {"Tauc gap, between like materials": "an error in a change of 29%, against a bar of 9% and 24% for predicting no change"}}, "atoms_in_the_cell": {"As": 20, "Ge": 36, "Se": 25, "Te": 19}, "density_g_per_cm3": 4.797, "youngs_modulus_gpa": 25.815, "mean_coordination": 2.92, "mean_bond_length_angstrom": 2.504, "formation_energy_ev_per_atom": -0.04, "bulk_modulus_gpa": 19.08, "shear_modulus_gpa": 10.127, "failures": [], "structure_from_the_learned_potential": {"cubic_cell_side_angstrom": 14.354, "positions_angstrom": {"As": [[13.154, 13.359, 10.28], [6.905, 6.359, 8.205], [6.299, 7.535, 4.467], [13.862, 1.684, 1.124], [10.337, 0.717, 9.031], [2.644, 6.726, 1.943], [10.7, 13.077, 10.42], [1.038, 12.204, 2.482], [4.13, 8.94, 10.086], [12.205, 10.341, 7.751], [7.253, 9.5, 5.68], [4.912, 9.648, 6.404], [11.849, 2.639, 5.01], [2.065, 9.119, 4.861], [10.212, 0.776, 5.052], [3.627, 12.173, 11.677], [13.078, 12.408, 6.694], [14.093, 8.548, 4.3], [4.507, 3.558, 2.886], [3.507, 8.845, 2.857]], "Ge": [[13.333, 13.187, 12.739], [4.907, 7.801, 8.08], [2.649, 10.705, 1.491], [12.203, 11.79, 4.476], [3.946, 0.297, 12.08], [5.002, 11.389, 9.841], [10.883, 5.418, 0.912], [5.219, 1.526, 9.381], [7.902, 7.846, 13.438], [0.945, 6.473, 9.016], [11.941, 1.952, 13.939], [8.261, 13.913, 8.398], [7.101, 12.755, 10.355], [13.651, 10.528, 2.939], [9.625, 11.759, 2.331], [13.41, 5.522, 0.99], [13.545, 10.746, 13.349], [5.416, 11.254, 13.101], [3.123, 4.04, 8.401], [10.477, 4.512, 11.785], [12.117, 3.845, 8.381], [9.924, 3.145, 0.401], [1.526, 8.636, 10.533], [10.207, 11.321, 8.696], [4.962, 7.581, 11.919], [8.292, 8.269, 7.56], [11.559, 0.02, 6.965], [7.938, 7.474, 2.642], [2.403, 3.192, 4.229], [3.147, 0.311, 2.195], [11.397, 7.376, 8.982], [0.338, 6.648, 2.83], [13.478, 10.997, 9.714], [6.251, 11.028, 3.237], [1.896, 7.267, 14.026], [7.005, 0.449, 1.738]], "Se": [[5.181, 8.962, 13.86], [14.022, 6.777, 13.411], [3.081, 0.603, 9.731], [12.455, 3.186, 11.935], [10.328, 7.475, 6.759], [10.052, 5.145, 9.547], [5.11, 3.874, 9.724], [10.282, 10.432, 4.323], [6.414, 0.629, 11.272], [12.747, 9.521, 11.465], [8.936, 12.22, 6.888], [1.313, 10.522, 8.998], [7.841, 9.749, 1.747], [1.244, 4.215, 9.827], [6.996, 6.557, 11.48], [7.729, 13.049, 3.54], [0.641, 3.737, 0.712], [13.362, 1.625, 6.61], [4.56, 11.748, 7.542], [11.284, 14.016, 13.653], [1.372, 1.142, 3.687], [8.648, 3.353, 12.75], [3.182, 6.085, 12.395], [13.265, 6.203, 7.684], [10.495, 3.871, 6.543]], "Te": [[6.442, 0.939, 7.185], [12.087, 9.874, 0.948], [5.341, 1.192, 3.772], [2.065, 11.759, 4.851], [11.589, 13.952, 3.164], [3.892, 2.425, 0.586], [0.486, 4.898, 4.761], [1.808, 9.921, 13.465], [2.906, 2.169, 6.618], [0.933, 0.266, 13.692], [7.92, 11.912, 12.704], [7.02, 5.963, 0.796], [4.751, 12.283, 1.059], [8.647, 9.549, 9.801], [8.692, 2.482, 2.526], [10.61, 6.82, 13.068], [6.82, 5.35, 5.797], [10.415, 6.686, 3.111], [2.949, 6.356, 7.054]]}}, "structure_relaxed_by_dft": {"cubic_cell_side_angstrom": 14.336, "positions_angstrom": {"As": [[13.268, 13.271, 10.325], [6.808, 6.332, 8.176], [6.279, 7.575, 4.489], [13.82, 1.671, 1.218], [10.589, 0.823, 9.094], [2.661, 6.727, 1.971], [10.797, 13.104, 10.454], [1.06, 12.166, 2.39], [3.897, 8.748, 10.048], [12.168, 10.4, 7.689], [7.217, 9.503, 5.741], [4.855, 9.653, 6.408], [11.65, 2.709, 4.903], [2.141, 9.187, 4.864], [10.152, 0.739, 5.107], [3.859, 12.127, 11.485], [13.133, 12.462, 6.685], [14.131, 8.573, 4.345], [4.507, 3.534, 2.906], [3.545, 8.859, 2.819]], "Ge": [[13.384, 13.149, 12.811], [4.751, 7.719, 8.028], [2.681, 10.675, 1.353], [12.217, 11.811, 4.494], [3.884, 0.238, 12.056], [5.456, 11.125, 9.77], [10.864, 5.477, 0.926], [5.207, 1.645, 9.434], [7.836, 7.811, 13.382], [0.839, 6.37, 8.873], [11.951, 1.958, 13.973], [8.387, 14.181, 8.609], [6.951, 13.167, 10.409], [13.657, 10.515, 2.941], [9.645, 11.758, 2.299], [13.399, 5.572, 1.049], [13.556, 10.68, 13.36], [5.532, 11.245, 12.993], [3.005, 3.979, 8.275], [10.438, 4.398, 11.773], [12.066, 3.727, 8.325], [9.961, 3.162, 0.498], [1.449, 8.301, 10.501], [10.193, 11.38, 8.703], [4.884, 7.443, 11.806], [8.246, 8.259, 7.619], [11.644, 0.098, 6.964], [7.912, 7.508, 2.665], [2.358, 3.174, 4.222], [3.129, 0.309, 2.051], [11.297, 7.236, 9.042], [0.352, 6.665, 2.895], [13.439, 10.896, 9.724], [6.228, 11.024, 3.218], [1.92, 7.253, 14.012], [7.028, 0.499, 1.693]], "Se": [[5.222, 8.919, 13.706], [14.043, 6.73, 13.397], [3.148, 0.518, 9.643], [12.461, 3.149, 11.943], [10.291, 7.464, 6.81], [9.939, 4.957, 9.538], [4.895, 3.989, 9.723], [10.255, 10.496, 4.385], [6.339, 1.009, 11.464], [12.573, 9.541, 11.516], [8.854, 12.419, 7.032], [1.275, 10.285, 9.064], [7.819, 9.734, 1.714], [1.101, 4.096, 9.66], [6.977, 6.489, 11.412], [7.718, 13.047, 3.462], [0.628, 3.75, 0.835], [13.342, 1.786, 6.405], [4.446, 11.674, 7.596], [11.314, 13.976, 13.706], [1.386, 1.11, 3.581], [8.665, 3.23, 12.822], [3.221, 5.896, 12.539], [13.131, 6.138, 7.587], [10.336, 3.806, 6.583]], "Te": [[6.63, 1.241, 7.314], [12.132, 9.709, 0.963], [5.327, 1.141, 3.749], [2.118, 11.819, 4.758], [11.516, 13.945, 3.171], [3.931, 2.492, 0.574], [0.362, 4.809, 4.756], [1.904, 9.868, 13.266], [2.874, 2.062, 6.566], [0.96, 0.393, 13.706], [7.977, 12.081, 12.631], [7.046, 5.927, 0.834], [4.834, 12.226, 1.003], [8.741, 9.512, 9.856], [8.671, 2.53, 2.605], [10.564, 6.758, 12.971], [6.815, 5.348, 5.768], [10.44, 6.846, 3.087], [2.842, 6.259, 6.878]]}}, "run_times": ["melt and quench on a learned NEP in LAMMPS, and an anneal on PET-MAD-S 1.6, 6 runs (100 atoms): 931 to 1,158 s each on 4 vCPUs (AMD EPYC).", "r²SCAN+rVV10 relaxation in VASP, 6 runs (100 atoms): 405 to 1,024 s each on 16 vCPUs (AMD EPYC, Intel Xeon).", "r²SCAN response to a field in VASP, 4 runs (100 atoms): 1,106 to 2,224 s each on 16 vCPUs (AMD EPYC, Intel Xeon).", "r²SCAN+rVV10 force constants in VASP, 4 runs (100 atoms): 644 to 873 s each on 16 vCPUs (AMD EPYC).", "r²SCAN+rVV10 elastic constants in VASP, 6 runs (100 atoms): 585 to 932 s each on 16 vCPUs (AMD EPYC, Intel Xeon).", "HSE06 levels in VASP, 4 runs (100 atoms): 173 to 251 s each on 16 vCPUs (AMD EPYC).", "r²SCAN optical spectrum in VASP, 4 runs (100 atoms): 419 to 766 s each on 16 vCPUs (AMD EPYC)."]}